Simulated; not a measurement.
{"formula": "La2MnAlS6", "space_group": "P2_1/c", "property": "refractive index and optical absorption", "method": {"name": "r²SCAN by independent particles, moved to HSE06's gap, without excitons, local fields, phonons or spin–orbit coupling", "program": "dft", "known_error": "We have no test on magnets, and in our tests on 54 other crystals with direct gaps over 1.2 eV, it missed the refractive index measured below the gap by 3% on average."}, "notes": ["In a magnet one shift for all transitions is crude, and those within an ion's own shell, which colour many such crystals, are missing. r²SCAN misplaces the f levels of La, so the transitions from or to them are unreliable.", "The onsets share the error of HSE06's gap. In our tests on 44 magnetic insulators of 3d metals, HSE06 missed the measured gap, mostly an edge of absorption, by 0.7 eV on average, and was usually too wide.", "The remaining notes are on the crystal's structure and ground state.", "r²SCAN can choose the wrong magnetic order, or give one to a crystal that really has none."], "caution": "The crystal's structure or ground state is in some doubt; see the notes after the results.", "structure": {"cell": {"a": 6.356, "b": 7.217, "c": 11.149, "beta": 124.33}, "sites": [["La", "4e", 0.2878, 0.1052, 0.7508], ["Mn", "2a", 0, 0, 0], ["Al", "2d", 0.5, 0, 0.5], ["S", "4e", 0.1478, 0.009, 0.2477], ["S", "4e", 0.2437, 0.6711, 0.0461], ["S", "4e", 0.3554, 0.1803, 0.0462]], "relaxed_in": "r²SCAN", "starting_structure": "a calculated one from the Alexandria database"}, "values": {"refractive_index_at_long_wavelengths": 2.92, "electronic_permittivity": 8.52, "refractive_index_at_589_nm": 2.95, "refractive_index_at_589_nm_by_polarisation": {"at 46° from a": 2.87, "at 21° from b": 2.84, "at 8° from c": 3.13}, "birefringence_at_long_wavelengths": 0.22, "birefringence_at_589_nm": 0.294, "abbe_number": null, "onset_of_direct_absorption_at_1_per_μm_eV": 1.37, "onset_above_band_gap_eV": 0.23, "onset_of_direct_absorption_at_10_per_μm_eV": 1.68, "direct_absorption_at_589_nm_per_μm": 13, "efficiency_of_an_ideal_solar_cell_0.5_μm_thick_by_direct_absorption_percent": 26.5}, "ground_state": {"method": "r²SCAN", "program": "dft", "energy_above_hull_meV_per_atom": 52, "magnetic_order": "antiferromagnetic"}, "notes_on_the_results": {"notes": ["Every transition is moved up by 0.39 eV, which makes the least direct gap 1.25 eV, as in HSE06. The band gap in HSE06 is 1.14 eV, and without phonons nothing is absorbed between the two.", "The transition across r²SCAN's least direct gap is forbidden or nearly so: its Kane energy 2|p|²/m is under 0.01 eV. The first transition at that point whose mean Kane energy is 1 eV or more lies 1.84 eV higher.", "The polarisations' onsets lie close together: their spread, from where one reaches 1 per μm to where all do, is 0.05 eV.", "Up to 8 eV, the mean ε₂, smoothed, has peaks of 3.9 at 1.8 eV and 8.3 at 6.8 eV.", "Light of 589 nm lies above the direct gap, so the index there is the real part of a complex one, which we haven't tested and which can change fast with the wavelength. The mean index doesn't rise from 656 nm to 486, where it is 3.09 and 2.99, so it has no Abbe number.", "Sunlight (AM1.5G) offers 43.1 mA/cm² above the band gap of 1.14 eV, of which a film 500 nm thick on a mirror, with no reflection at its front, absorbs 34.3 by direct transitions. With only the radiative loss of a perfect absorber with that gap, a film's efficiency would be 26.5%.", "The remaining notes are on the crystal's structure and ground state.", "Without a U, the gap in r²SCAN of a compound with moments on an open d shell can be several times too narrow."]}, "run_times": {"this_property": ["HSE06 single point with band energies (40 atoms, 9 k-points, bands at 9 k-points, spin-polarised): 2.6 min on 32 vCPUs (AMD EPYC).", "PBEsol+U single point, 2 runs (40 atoms, 4 k-points, spin-polarised): 17 to 22 s each on 4 vCPUs (AMD EPYC).", "PBEsol+U search for the lowest filling of the orbitals (40 atoms, 4 k-points, spin-polarised, light settings): 72 s on 4 vCPUs (AMD EPYC).", "HSE06 single point with band energies (40 atoms, 9 k-points, bands at 9 k-points, spin-polarised): 29 min on 32 vCPUs (AMD EPYC).", "r²SCAN single point with independent-particle optics, 2 runs (40 atoms, 48 k-points, spin-polarised): 3.1 min (1 k-point for the optics, 172 empty bands) and 2.3 h (275 empty bands) on 16 vCPUs (AMD EPYC).", "Together these used 55 vCPU-hours."]}}